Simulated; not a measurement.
{"material": "Two layers of ZrSe₂, antiparallel, under a vertical pressure of 1 GPa", "series": ["Two layers of ZrSe₂, antiparallel: the vertical pressure changes"], "method": "Plane-wave PAW DFT in VASP, with static nuclei and a dipole correction, for a free-standing stack. It's relaxed in r²SCAN+rVV10 at 380 eV and 12×12 k-points, and again in each of rev-vdW-DF2, optB86b-vdW and LDA, on that method's own lattice. The lattice is the lone layer's. HSE06-D3(BJ) gives single points on the r²SCAN+rVV10 structures, at 350 eV and 9×9 k-points. Levels are generalised Kohn–Sham ones, on the mesh and the lines of symmetry, or for HSE06 on its mesh and at the main method's edges and valleys. Spin–orbit coupling is left out unless it's named, and starts with spin were tried in r²SCAN+rVV10. Each layer's type of structure is assumed, and it may never have been made in that form. The whole upper layer is shifted along the cell's long diagonal, and at each shift only its mean place in the plane is held. Each stacking keeps its symmetry, which in the hollows is threefold. Barriers and stresses are read from a Fourier series through those energies and slopes. The pressure is a constant force on the outermost atoms, whose work the energies include. Real bilayers switch by moving their walls, so the barrier gives no coercive field. The FFT grids are set by hand, so that compared runs share them, and VASP warns wherever one is under its accurate size.", "definitions": "In the eclipsed stacking the facing anions lie over each other, and the hollow ones are a third and two thirds of the cell's long diagonal from it. A stacking's letters are its planes' sites from the bottom, with capitals for the anions and a space between layers. Two layers are parallel if the sites run the same way from the first plane of each to its second. The binding energy is against the layers alone on the same lattice, per area of one interface, and a spacing is between the facing planes of atoms. The potential's step is the electrostatic potential in the vacuum above less that below, and so is positive where the dipole points up. An electron's vacuum level is that much higher below than above. The polarisation is the dipole per area, which is ε₀ times the step. The moved electrons are those that cross the middle of a gap as the layers are put together.", "known_errors": ["Against measurements, r²SCAN+rVV10's mean absolute error, as a share of their mean, is 16% for the steps of BN's and four dichalcogenides' parallel stacks of 2 to 6 layers (chiefly Wang et al., arXiv:2108.07659, and Cao et al., arXiv:2407.20303; 14 values, mostly too low; 18% in changes between like cases, with 13 of 16 the right way; mark met); 2.8% for a BN bilayer's steps up to 1.7 GPa (arXiv:2609.30491; 5 values, mostly too high; 13% in changes between like cases, with 10 of 10 the right way; mark met); 6% for the splittings at K between the layers of WSe₂ (2 values; 36% in changes between like cases, with 1 of 1 the right way; mark met); 7% for bilayers' shear modes (10 values, mostly too low; 29% in changes between like cases, with 4 of 4 the right way; mark met); 6% for their breathing modes (7 values, mostly too low; 48% in changes between like cases, with 5 of 5 the right way; mark met); 51% for a shear wall's width in WS₂ (Weston et al., arXiv:1911.12664, who don't define it; 1 value, too high; mark missed); 0.3% for hexagonal layers' lattice constants, against their bulk crystals' (11 values, mostly too high; 2.2% in changes between like cases, with 53 of 53 the right way; mark met); 1.6% for the distances between layers' middles, against their bulk crystals' (13 values, mostly too high; 3.4% in changes between like cases, with 67 of 67 the right way; mark met). The marks are our own, and were set beforehand.", "Barriers and binding energies weren't checked against measurements. In an early sample of these bilayers, the bridge's energy differs from the RPA's by 6% (40 cases, and 30% at worst) in r²SCAN+rVV10, and by 77% (40 cases, mostly above, and 124% at worst) in HSE06-D3(BJ). Neither the RPA nor HSE06-D3(BJ) has its own spacings, on which that energy depends steeply.", "The LDA has no long-range dispersion. Its binding energies in an early sample of bilayers differ from r²SCAN+rVV10's by 34% (144 cases, mostly below, and 50% at worst).", "In an early sample, Quantum ESPRESSO differs from VASP by 7% (47 cases, mostly below, and at worst −9.9 against +1.9 mV) in the step, and 11% (56 cases, mostly below, and 18% at worst) in the bridge's energy. Each such percentage is the sum of the differences' sizes over the sum of the values'. A later case can differ by more than the sample's worst.", "A Janus layer's own step differs between the codes through Quantum ESPRESSO's potentials, which were made for PBE. In one MoSSe layer its step is 11% under VASP's with PseudoDojo's and 5% over with SG15's, while harder potentials move VASP's by under 2%.", "Band edges and gaps weren't checked against measurements. These methods' gaps, HSE06's included, are usually under a free layer's quasiparticle gap."], "doubts": ["Some of these results are doubtful; see the notes after them."], "layers_from_the_bottom": [{"layer": "ZrSe₂", "structure": "octahedral (T)", "r²SCAN+rVV10": {"own_lattice_constant_A": 3.791, "strain_percent": 0.0, "size_of_its_own_step_V": 0.0}}], "symmetry": "The two hollow stackings are each other's mirror images, with the same energy and opposite dipoles. So only the first is listed, and the bridge and the eclipsed stacking have no vertical dipole.", "lattice_constant_A": {"r²SCAN+rVV10": 3.791, "rev-vdW-DF2": 3.768, "optB86b-vdW": 3.763, "LDA": 3.709}, "stackings": {"first hollow": {"sites": "AbC AcB", "spacing_A": {"r²SCAN+rVV10": 3.025, "rev-vdW-DF2": 2.938, "optB86b-vdW": 2.942, "LDA": 2.818}, "potential's_step_mV": {"r²SCAN+rVV10": 73.6, "rev-vdW-DF2": 98.7, "optB86b-vdW": 98.5, "LDA": 129.6, "HSE06-D3(BJ)": 64.3}, "upward_force_left_on_the_upper_layer_eV_per_A_per_cell": {"HSE06-D3(BJ)": -0.155}, "electrons_moved_up_1e12_per_cm2": {"r²SCAN+rVV10": [-1.76]}, "rise_of_the_mean_potential_at_the_atoms_between_the_layers_mV": {"r²SCAN+rVV10": 60.8, "rev-vdW-DF2": 82.7, "rev-vdW-DF2 with spin–orbit coupling": 82.1, "optB86b-vdW": 82.7, "LDA": 105.8, "HSE06": 52.5}, "shear_mode_of_rigid_layers_per_cm": {"r²SCAN+rVV10": 16.0, "rev-vdW-DF2": 16.3, "optB86b-vdW": 16.2, "LDA": 16.2}, "breathing_mode_of_rigid_layers_per_cm": {"r²SCAN+rVV10": 37.9, "rev-vdW-DF2": 39.2, "optB86b-vdW": 38.9, "LDA": 41.9}, "gap_eV": {"r²SCAN+rVV10": 0.77, "LDA": 0.133, "HSE06": 1.13}, "valence_and_conduction_edges_against_the_vacuum_above_eV": {"r²SCAN+rVV10": [-5.924, -5.154], "LDA": [-5.544, -5.411], "HSE06": [-6.12, -4.989]}, "their_places": {"r²SCAN+rVV10": ["Γ, with 74% and 26% on the layers from the bottom", "M, with 3% and 97% on the layers from the bottom"], "rev-vdW-DF2 with spin–orbit coupling": ["Γ, with 76% and 24% on the layers from the bottom", "M, with 2% and 98% on the layers from the bottom"], "HSE06": ["Γ, with 71% and 29% on the layers from the bottom", "M, with 6% and 94% on the layers from the bottom"]}}, "bridge": {"sites": "midway between the hollows", "energy_over_the_first_hollow_meV_per_cell": {"r²SCAN+rVV10": 19.34, "LDA": 17.74, "HSE06-D3(BJ)": 27.34}, "spacing_A": {"r²SCAN+rVV10": 3.1, "LDA": 2.895}, "upward_force_left_on_the_upper_layer_eV_per_A_per_cell": {"HSE06-D3(BJ)": -0.147}}, "eclipsed": {"sites": "AbC CbA", "energy_over_the_first_hollow_meV_per_cell": {"r²SCAN+rVV10": 107.51, "optB86b-vdW": 105.58, "LDA": 93.61, "HSE06-D3(BJ)": 152.58}, "spacing_A": {"r²SCAN+rVV10": 3.509, "rev-vdW-DF2": 3.414, "optB86b-vdW": 3.416, "LDA": 3.287}, "upward_force_left_on_the_upper_layer_eV_per_A_per_cell": {"HSE06-D3(BJ)": -0.13}}}, "sliding_between_the_hollows": {"change_in_the_step_from_the_first_to_the_second_mV": {"r²SCAN+rVV10": -147.2, "rev-vdW-DF2": -197.5, "optB86b-vdW": -197.1, "LDA": -259.3, "HSE06-D3(BJ)": -128.5}, "half_the_change_in_polarisation_pC_per_m": {"r²SCAN+rVV10": 0.652, "rev-vdW-DF2": 0.874, "optB86b-vdW": 0.872, "LDA": 1.148, "HSE06-D3(BJ)": 0.569}, "methods_agree_on_that_change's_sign": "yes", "barrier_from_the_lower_hollow_meV_per_cell": {"r²SCAN+rVV10": 19.34, "LDA": 17.74}, "barrier_from_the_lower_hollow_meV_per_A2": {"r²SCAN+rVV10": 1.553, "LDA": 1.489}, "largest_shear_stress_out_of_the_lower_hollow_MPa": {"r²SCAN+rVV10": 355.0, "optB86b-vdW": 358.0, "LDA": 351.0}}, "lone_wall_between_opposite_domains": {"model": "These are worked out from each method's sliding curve and the layer's stiffness, by the continuum Frenkel–Kontorova model of two flat sheets that share the strain, and not from a cell with a wall in it. A shear wall runs along the slip, and a tensile one across it. The width is the slip over its steepest gradient.", "layer's_C11_and_C12_N_per_m": {"r²SCAN+rVV10": [72.7, 13.8], "rev-vdW-DF2": [67.3, 12.7], "optB86b-vdW": [67.9, 13.0], "LDA": [70.2, 13.5]}, "shear_wall's_energy_eV_per_nm": {"r²SCAN+rVV10": 0.776, "rev-vdW-DF2": 0.746, "optB86b-vdW": 0.744, "LDA": 0.734}, "shear_wall's_width_nm": {"r²SCAN+rVV10": 3.76, "rev-vdW-DF2": 3.6, "optB86b-vdW": 3.61, "LDA": 3.69}, "tensile_wall's_energy_eV_per_nm": {"r²SCAN+rVV10": 1.219, "rev-vdW-DF2": 1.17, "optB86b-vdW": 1.171, "LDA": 1.155}, "tensile_wall's_width_nm": {"r²SCAN+rVV10": 5.92, "rev-vdW-DF2": 5.65, "optB86b-vdW": 5.68, "LDA": 5.81}}, "r²SCAN+rVV10_along_the_long_diagonal": {"shift_from_the_eclipsed_stacking_A": [0.0, 1.094, 2.189, 2.736, 3.283], "energy_meV_per_cell": [107.51, 62.79, 0.0, 10.82, 19.34], "spacing_A": [3.509, 3.292, 3.025, 3.064, 3.1], "potential's_step_mV": [0.0, 18.6, 73.6, 50.9, 0.0]}, "r²SCAN+rVV10_structure_in_the_first_hollow": {"cell_A": [[3.2835, -1.8957, 0.0], [3.2835, 1.8957, 0.0], [0.0, 0.0, 24.0]], "fractional_positions": {"Se": "0.0000 0.0000 0.3068; 0.6667 0.6667 0.4370; 0.0000 0.0000 0.5630; 0.3333 0.3333 0.6932", "Zr": "0.3333 0.3333 0.3718; 0.6667 0.6667 0.6282"}}, "notes_on_the_results": {"doubts": ["In LDA the gap in the first hollow is under 0.15 eV, or closed (bands that overlap can show as a negative gap, or as a small positive one). So small a gap is rough, since the k-mesh and the smearing can move it by a few hundredths of an eV or more."]}, "run_times": ["r²SCAN+rVV10 relaxation in VASP, 7 runs (3 to 6 atoms): 65 to 410 s each on 8 vCPUs (AMD EPYC).", "r²SCAN+rVV10 relaxation in VASP, 4 runs (6 atoms): 400 to 523 s each on 16 vCPUs (AMD EPYC).", "r²SCAN+rVV10 single point and bands in VASP (6 atoms): 72 s on 16 vCPUs (Intel Xeon).", "r²SCAN+rVV10 single points in VASP (6 atoms): 479 s on 8 vCPUs (Intel Xeon).", "rev-vdW-DF2 relaxation in VASP, 9 runs (3 to 6 atoms): 32 to 746 s each on 8 vCPUs (AMD EPYC, Intel Xeon).", "rev-vdW-DF2 single point and bands in VASP (6 atoms): 94 s on 8 vCPUs (AMD EPYC).", "rev-vdW-DF2 single point and bands with spin–orbit coupling in VASP (6 atoms): 320 s on 16 vCPUs (AMD EPYC).", "rev-vdW-DF2 single points in VASP (6 atoms): 192 s on 8 vCPUs (Intel Xeon).", "optB86b-vdW relaxation in VASP, 9 runs (3 to 6 atoms): 21 to 486 s each on 8 vCPUs (AMD EPYC, Intel Xeon).", "optB86b-vdW single point and bands in VASP (6 atoms): 91 s on 8 vCPUs (Intel Xeon).", "optB86b-vdW single points in VASP (6 atoms): 207 s on 8 vCPUs (Intel Xeon).", "LDA relaxation in VASP, 9 runs (3 to 6 atoms): 14 to 445 s each on 8 vCPUs (AMD EPYC, Intel Xeon).", "LDA single point and bands in VASP (6 atoms): 68 s on 8 vCPUs (Intel Xeon).", "LDA single points in VASP (6 atoms): 119 s on 8 vCPUs (AMD EPYC).", "HSE06-D3(BJ) single point in VASP, 3 runs (6 atoms): 608 to 1,052 s each on 32 vCPUs (AMD EPYC).", "r²SCAN+rVV10 single points with spin in VASP (6 atoms): 639 s on 8 vCPUs (AMD EPYC).", "r²SCAN+rVV10 single points of the layers, together and alone, in VASP (6 atoms): 183 s on 8 vCPUs (Intel Xeon)."]}